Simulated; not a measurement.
{"formula": "Ag2Mg3(AsO4)3", "space_group": "C2/c", "property": "relaxed structure and formation energy", "method": {"name": "r²SCAN", "program": "dft", "known_error": "On oxides and halides in our tests, it missed measured formation enthalpies by 0.07 eV per atom and volumes by 1% on average. Its competing phases and elements may have used any of our builds. Put on one zero, their energies agreed within 0.13 meV per atom in nine of ten, but about one magnetic run in fifty ended in another state."}, "notes": ["A learned potential took the relaxation's first steps, and DFT finished it. No distortion of lower symmetry was looked for, except any that an order of spins or orbitals brings, so the crystal may be unstable against one.", "The hull is built from a list of measured and predicted phases of these elements, in the same method. Most of those were relaxed by a learned potential and then loosely by DFT, which in a few left the potential's cell as it was.", "In our tests the cohesive energies of 22 transition metals missed by 0.4 eV per atom on average, and a compound carries its elements' errors in proportion.", "A label such as Ag1 counts that element's sites, in the structure's order.", "The formation energy is relative to fcc Ag, hcp Mg, black As (not its usual form) and O₂ molecules.", "Our list of phases has no other structure of this formula, so none was compared.", "r²SCAN can choose the wrong magnetic order, or give one to a crystal that really has none."], "caution": "Some of these results are doubtful; see the notes after them.", "values": {"formation_energy_eV_per_atom": -1.747, "energy_above_hull_meV_per_atom": 0, "cohesive_energy_eV_per_atom": 4.43, "band_gap_eV": 0.91, "gap_is_direct": false, "least_direct_gap_eV": 0.93, "density_g_per_cm3": 4.72, "volume_Å3_per_atom": 12.42, "magnetic_order": "antiferromagnetic", "kind_of_order_is_decided_in_this_method": false, "net_moment_μB_per_formula_unit": 0.0, "dimensions_of_bonding": 3, "is_polar": false, "nearest_neighbours_Å": {"As–O": 1.68, "Mg–O": 2.04, "Ag–O": 2.1}, "neighbours": {"Ag1": "4 O (2 at 2.17 and 2 at 2.80 Å, the nearest two 180° apart) [AgO₄, flat, with angles of 80, 100 and 180°; 2 more O at 3.27 Å]", "Ag2": "4 O (2 at 2.10 and 2 at 2.13 Å) [AgO₄ square, angles 73 to 106°]", "Mg1": "6 O (2 at 2.11 and 4 at 2.13 Å)", "Mg2": "6 O at 2.04 to 2.15 Å [MgO₆ octahedron, angles 75 to 110°]", "As1 and As2": "4 O at 1.68 to 1.72 Å [AsO₄ tetrahedron, angles 95 to 115°]", "O1": "1 As at 1.68 Å, 2 Mg at 2.11 and 2.13 Å and 1 Ag at 2.80 Å", "O2, O3 and O5": "1 As at 1.69 to 1.72 Å, 1 Mg at 2.04 to 2.13 Å and 1 Ag at 2.10 to 2.17 Å", "O4 and O6": "1 As at 1.68 to 1.69 Å and 2 Mg at 2.06 to 2.15 Å"}, "shortest_distances_of_other_pairs_Å": {"Ag–As": 2.87, "Mg–Mg": 3.2, "Ag–Mg": 3.23, "Ag–Ag": 3.34}, "lowest_mixture_of_other_formulas": [{"formula": "AgMg4(AsO4)3", "space_group": "I-42d", "share_of_atoms": 0.688, "formation_energy_eV_per_atom": -2.047, "structure_is_by_analogy": true}, {"formula": "Ag3AsO4", "space_group": "C2/c", "share_of_atoms": 0.175, "formation_energy_eV_per_atom": -0.757, "structure_is_by_analogy": true}, {"formula": "MgAs2O6", "space_group": "P-31m", "share_of_atoms": 0.113, "formation_energy_eV_per_atom": -1.771, "structure_is_by_analogy": true}, {"formula": "O2", "space_group": "C2/m", "share_of_atoms": 0.025, "formation_energy_eV_per_atom": -0.028, "structure_is_from": "the Materials Project"}], "energy_above_that_mixture_meV_per_atom": -8}, "structure": {"cell": {"a": 12.275, "b": 13.155, "c": 6.673, "beta": 112.75}, "sites": [["Ag", "4a", 0, 0, 0], ["Ag", "4e", 0, 0.4959, 0.25], ["Mg", "4e", 0, 0.7496, 0.25], ["Mg", "8f", 0.2177, 0.1585, 0.6254], ["As", "4e", 0, 0.2778, 0.25], ["As", "8f", 0.2381, 0.1182, 0.1284], ["O", "8f", 0.0389, 0.2089, 0.4795], ["O", "8f", 0.1048, 0.3659, 0.2578], ["O", "8f", 0.1145, 0.3784, 0.8135], ["O", "8f", 0.162, 0.1685, 0.8811], ["O", "8f", 0.1914, 0.0029, 0.628], ["O", "8f", 0.217, 0.1878, 0.3216]], "relaxed_in": "r²SCAN", "before_relaxation": {"source": "a guess, made by putting other elements into another crystal's structure, and relaxing or resizing it with learned potentials", "space_group": "C2/c", "cell": {"a": 12.265, "b": 13.182, "c": 6.692, "beta": 112.8}, "sites": [["Ag", "4a", 0, 0, 0], ["Ag", "4e", 0, 0.497, 0.25], ["Mg", "4e", 0, 0.7497, 0.25], ["Mg", "8f", 0.2176, 0.1587, 0.6243], ["As", "4e", 0, 0.278, 0.25], ["As", "8f", 0.2373, 0.1185, 0.1265], ["O", "8f", 0.0387, 0.2087, 0.4789], ["O", "8f", 0.1054, 0.3654, 0.2598], ["O", "8f", 0.1154, 0.3776, 0.8177], ["O", "8f", 0.1606, 0.168, 0.879], ["O", "8f", 0.1906, 0.0025, 0.6255], ["O", "8f", 0.2171, 0.1879, 0.3205]]}}, "notes_on_the_results": {"notes": ["The lowest orders that were compared lie within 1 meV per magnetic atom of each other, so in this method the crystal would order only below about 10 K, if at all, unless other pairs of spins couple more strongly.", "Through its 4 O, Ag1 shares edges with 2 Mg, and corners with 2 Mg and 4 As. Through its 4 O, Ag2 shares edges with 1 Mg and 1 As, and corners with 2 Mg and 2 As. Through its 6 O, Mg1 shares edges with 1 Ag and 2 Mg, and corners with 2 Ag and 6 As. Through its 6 O, Mg2 shares edges with 1 Ag and 2 Mg, and corners with 1 Ag and 6 As. Through its 4 O, As1 shares an edge with 1 Ag, and corners with 2 Ag and 6 Mg. Through its 4 O, As2 shares corners with 2 Ag and 6 Mg.", "The relaxed crystal is itself among the listed phases, one built by analogy with a form of Cu₂Mg₃As₃O₁₂.", "The magnetic order is undecided, since the lowest states are too close to rank with confidence.", "The band gap is indirect, from the zone-boundary point k = (0, 1, 0) to the zone-boundary point k = (0, 0, 0.5). The least direct gap lies at Γ. Here k is in the reciprocal axes of the conventional cell.", "Without a U, the gap in r²SCAN of a compound with moments on an open d shell can be several times too narrow."]}, "run_times": {"relaxation_and_ground_state": ["The learned potential PET-MAD, first guess at the structure, which DFT may not use (40 atoms): 19 s on 4 vCPUs (AMD EPYC).", "r²SCAN single point, 14 runs (spin-polarised): from 14 s (40 atoms, 24 k-points, light settings) to 92 s (40 atoms, 90 k-points) on 16 vCPUs (AMD EPYC), summing to 8.0 min.", "r²SCAN single point (40 atoms, 24 k-points, light settings): 16 s on 4 vCPUs (AMD EPYC).", "r²SCAN relaxation (40 atoms, 45 k-points, spin-polarised, 6 steps): 34 s on 16 vCPUs (AMD EPYC).", "r²SCAN single point with band energies, 2 runs (40 atoms, 90 k-points, spin-polarised): 1.9 min (bands at 37 k-points) and 2.4 min (bands at 93 k-points) on 16 vCPUs (AMD EPYC).", "Together these used 3.4 vCPU-hours."]}}